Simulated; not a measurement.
{"formula": "Ba2Au3In4Sb", "space_group": "P-4m2", "property": "Mössbauer parameters", "of": {"nucleus": "121Sb"}, "method": {"name": "r²SCAN", "program": "dft", "known_error": "In our tests its isomer shifts missed 16 measured ones by 0.5 mm/s on average, and its quadrupole couplings missed 83 measured ones of various elements, three of them Sb's, by 10% in the median."}, "notes": ["The parameters are for atoms at rest. Velocities are for the γ ray of 37.13 keV. The coupling is eQVzz, for the ground level's tabulated quadrupole moment Q of −543 mb (Stone, IAEA, INDC(NDS)-0833, 2021).", "The isomer shift is against InSb, from the density at the nucleus by a straight line that is fitted to the measured shifts of 16 sites. In our tests that line put InSb itself at +0.47 mm/s, and not at zero. How well it ranks similar crystals hasn't been tested.", "Spin–orbit coupling is left out, which can move the gradients at and beside Au, In and Sb. In our tests it moved some heavy elements' by next to nothing, and Bi's in Bi₂Se₃ by over half."], "structure": {"cell": {"a": 4.894, "c": 11.461}, "sites": [["Ba", "2g", 0, 0.5, 0.2491], ["Au", "1a", 0, 0, 0], ["Au", "2g", 0, 0.5, 0.6227], ["In", "1c", 0.5, 0.5, 0.5], ["In", "1d", 0, 0, 0.5], ["In", "2g", 0, 0.5, 0.8611], ["Sb", "1b", 0.5, 0.5, 0]], "relaxed_in": "r²SCAN", "starting_structure": "a calculated one from the Alexandria database"}, "values": {"sites": {"Sb": {"isomer_shift_mm_per_s": -1.46, "quadrupole_coupling_mm_per_s": 7.48, "Vzz_1e21_V_per_m2": -17.1, "asymmetry": 0, "Vzz_axis": "along c"}}}, "ground_state": {"method": "r²SCAN", "program": "dft", "energy_above_hull_meV_per_atom": 77, "magnetic_order": "none"}, "notes_on_the_results": {"notes": ["By Löwdin's projections, Sb's valence shell holds 1.54 s and 3.38 p electrons, of which the p orbital along the axis of Vzz holds 1.21 electrons, and the two across it 1.09 each on average. These counts move charge from anions to cations, so they compare only between sites with like neighbours, and to about 0.03 electron. In our tests an imbalance of under 0.2 electron followed the gradient poorly. In a few test crystals an s electron was worth about −19 mm/s of shift, and a p electron +1."]}, "run_times": {"this_property": ["r²SCAN single point with electric field gradients (10 atoms, 1,440 k-points): 38 s on 16 vCPUs (AMD EPYC).", "r²SCAN single point with electric field gradients (10 atoms, 648 k-points): 46 s on 4 vCPUs (AMD EPYC).", "r²SCAN single point (10 atoms, 294 k-points): 50 s on 4 vCPUs (AMD EPYC).", "Together these used 17 vCPU-minutes."]}}